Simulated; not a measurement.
{"formula": "ZnSb2O6", "space_group": "P4_2/mnm", "property": "phonon spectrum", "method": {"name": "harmonic phonons by finite displacements in r²SCAN", "program": "The DFT code for the forces and phonopy 4.13 for the interpolation, with our own scripts for the force constants and sums", "known_error": "In our tests of r²SCAN on insulators without moments, the highest optical frequency at Γ, without any longitudinal shift, was typically 1.3% from the measured one (91 crystals) and the entropy at 298 K 1.2% (62), with nine in ten within about 6 and 4%, but one soft polar mode was 30% too low."}, "notes": ["The force constants are from frozen waves at 6 distinct wavevectors, on a superlattice that is at least 9 Å across.", "The LO–TO splitting is from Born charges and ε∞ found by perturbation theory with r²SCAN.", "On a superlattice under 10 Å across the displacements may be off by 5% or more, since it has few of the long waves on which they rest.", "The sums over the modes are given whether or not the crystal survives to each temperature, and leave out anharmonicity and thermal expansion.", "An instability between the calculated wavevectors could be missed, as could a weak one to a uniform strain.", "The Debye temperature is that of a Debye spectrum with the same mean frequency, and can lie far from the usual one, which rests on the sound waves.", "The dispersion's lines are in the reciprocal axes of the conventional cell, and run from Γ up to the wave that doubles the primitive cell. A point with * is interpolated, which is least sure for the lowest branches, and can make a real mode imaginary. At ζ = 0 the longitudinal modes have their shift for that direction. On a superlattice under 10 Å across, a low mode with * can be off by half or more, as one was in our test of HfVGe.", "The values leave out spin–orbit coupling.", "The remaining notes are on the crystal's structure and ground state.", "The gap of an oxide of Zn, Cd, In or tetravalent Sn in r²SCAN is often half the real one."], "structure": {"cell": {"a": 4.682, "c": 9.294}, "sites": [["Zn", "2a", 0, 0, 0], ["Sb", "4e", 0, 0, 0.3322], ["O", "4f", 0.3111, 0.3111, 0], ["O", "8j", 0.3007, 0.3007, 0.3267]], "relaxed_in": "r²SCAN", "starting_structure": "a measured one from the Crystallography Open Database"}, "values": {"has_imaginary_modes": false, "highest_frequency_cm-1": 795, "optical_frequencies_at_gamma_cm-1": [107, 107, 111, 111, 112, 158, 177, 177, 180, 230, 230, 242, 246, 249, 253, 255, 255, 269, 269, 279, 279, 307, 307, 307, 315, 379, 396, 438, 438, 454, 481, 481, 502, 515, 549, 549, 570, 570, 591, 608, 640, 640, 646, 647, 647, 657, 674, 705, 716, 776, 795], "frequencies_at_zone_boundary_cm-1": {"Z": [63, 63, 65, 65, 127, 127, 137, 137, 141, 141, 172, 172, 205, 205, 234, 234, 257, 257, 271, 271, 278, 278, 279, 279, 303, 303, 311, 311, 389, 389, 450, 450, 471, 471, 509, 509, 551, 551, 570, 570, 584, 584, 638, 638, 649, 649, 651, 651, 681, 681, 711, 711, 793, 793], "M": [91, 91, 104, 104, 126, 126, 127, 127, 179, 179, 192, 192, 218, 218, 241, 241, 255, 255, 270, 270, 272, 272, 278, 278, 290, 290, 338, 338, 375, 375, 446, 446, 476, 476, 494, 494, 495, 495, 557, 557, 565, 565, 584, 584, 639, 639, 648, 648, 715, 715, 759, 759, 773, 773], "A": [97, 97, 102, 102, 116, 116, 177, 177, 181, 181, 195, 195, 206, 206, 208, 208, 241, 241, 270, 270, 271, 271, 278, 278, 311, 311, 341, 341, 366, 366, 462, 462, 479, 479, 485, 485, 493, 493, 558, 558, 565, 565, 583, 583, 636, 636, 650, 650, 714, 714, 762, 762, 770, 770], "X": [114, 114, 123, 123, 150, 150, 155, 155, 162, 162, 172, 172, 195, 195, 234, 234, 236, 236, 264, 264, 276, 276, 283, 283, 310, 310, 339, 339, 373, 373, 427, 427, 473, 473, 487, 487, 491, 491, 533, 533, 568, 568, 616, 616, 650, 650, 665, 665, 711, 711, 757, 757, 783, 783], "R": [124, 124, 125, 125, 150, 150, 155, 155, 157, 157, 178, 178, 217, 217, 218, 218, 235, 235, 256, 256, 262, 262, 281, 281, 312, 312, 350, 350, 362, 362, 444, 444, 462, 462, 484, 484, 499, 499, 546, 546, 553, 553, 618, 618, 650, 650, 665, 665, 711, 711, 766, 766, 775, 775]}, "dispersion_cm-1": {"(ζ, 0, 0)": {"ζ = 0": [0, 0, 0, 107, 107, 111, 112, 112, 158, 177, 180, 187, 230, 230, 242, 246, 249, 253, 255, 262, 269, 279, 279, 290, 307, 307, 315, 370, 379, 396, 438, 438, 454, 481, 487, 502, 515, 549, 549, 570, 583, 591, 608, 640, 640, 646, 647, 657, 674, 705, 716, 774, 776, 795], "ζ = 1/4*": [64, 88, 108, 113, 116, 122, 127, 146, 148, 166, 172, 182, 205, 236, 238, 239, 248, 249, 257, 257, 280, 283, 286, 297, 297, 299, 317, 367, 369, 388, 429, 432, 473, 476, 480, 496, 499, 520, 541, 549, 571, 593, 600, 613, 642, 659, 662, 668, 702, 716, 718, 772, 778, 789], "ζ = 1/2": [114, 114, 123, 123, 150, 150, 155, 155, 162, 162, 172, 172, 195, 195, 234, 234, 236, 236, 264, 264, 276, 276, 283, 283, 310, 310, 339, 339, 373, 373, 427, 427, 473, 473, 487, 487, 491, 491, 533, 533, 568, 568, 616, 616, 650, 650, 665, 665, 711, 711, 757, 757, 783, 783]}, "(ζ, ζ, 0)": {"ζ = 0": [0, 0, 0, 107, 107, 111, 112, 112, 158, 177, 180, 187, 230, 230, 242, 246, 249, 253, 255, 262, 269, 279, 279, 290, 307, 307, 315, 370, 379, 396, 438, 438, 454, 481, 487, 502, 515, 549, 549, 570, 583, 591, 608, 640, 640, 646, 647, 657, 674, 705, 716, 774, 776, 795], "ζ = 1/4*": [63, 86, 107, 119, 126, 142, 150, 153, 169, 171, 179, 180, 188, 198, 235, 248, 255, 256, 260, 265, 269, 277, 287, 289, 300, 311, 314, 360, 365, 385, 421, 443, 465, 475, 488, 489, 493, 532, 532, 553, 561, 577, 602, 623, 638, 647, 649, 662, 706, 718, 739, 769, 776, 786], "ζ = 1/2": [91, 91, 104, 104, 126, 126, 127, 127, 179, 179, 192, 192, 218, 218, 241, 241, 255, 255, 270, 270, 272, 272, 278, 278, 290, 290, 338, 338, 375, 375, 446, 446, 476, 476, 494, 494, 495, 495, 557, 557, 565, 565, 584, 584, 639, 639, 648, 648, 715, 715, 759, 759, 773, 773]}, "(0, 0, ζ)": {"ζ = 0": [0, 0, 0, 107, 107, 111, 111, 112, 158, 177, 177, 180, 230, 230, 242, 249, 251, 253, 255, 255, 269, 269, 279, 279, 307, 307, 307, 315, 379, 396, 438, 438, 481, 481, 502, 515, 549, 549, 570, 570, 578, 591, 640, 640, 646, 647, 647, 657, 674, 687, 705, 716, 791, 795], "ζ = 1/4*": [33, 33, 70, 90, 90, 120, 122, 122, 166, 169, 174, 174, 202, 232, 232, 236, 256, 256, 256, 269, 269, 279, 279, 289, 299, 305, 305, 317, 382, 394, 443, 443, 477, 477, 504, 514, 550, 550, 570, 570, 580, 588, 639, 639, 647, 648, 648, 655, 677, 685, 707, 714, 791, 794], "ζ = 1/2": [63, 63, 65, 65, 127, 127, 137, 137, 141, 141, 172, 172, 205, 205, 234, 234, 257, 257, 271, 271, 278, 278, 279, 279, 303, 303, 311, 311, 389, 389, 450, 450, 471, 471, 509, 509, 551, 551, 570, 570, 584, 584, 638, 638, 649, 649, 651, 651, 681, 681, 711, 711, 793, 793]}}, "density_of_states": {"bin_width_cm-1": 40, "percent_of_modes": [0, 1, 5, 9, 8, 6, 12, 7, 3, 4, 2, 5, 7, 5, 4, 3, 7, 4, 2, 5]}, "mean_frequency_cm-1": 390, "mean_frequency_by_element_cm-1": {"Zn": 181, "Sb": 241, "O": 474}, "debye_temperature_of_the_mean_frequency_K": 748, "widest_gap_cm-1": 25, "branch_groups": [{"branches": 30, "range_cm-1": [0, 396], "kinetic_energy_percent": {"O": 44, "Sb": 36, "Zn": 20}}, {"branches": 24, "range_cm-1": [421, 795], "kinetic_energy_percent": {"O": 94}}], "zero_point_energy_meV_per_atom": 72.5, "vibrational_free_energy_meV_per_atom": {"50 K": 72, "100 K": 71, "200 K": 64, "298 K": 49, "600 K": -30, "1000 K": -189}, "vibrational_entropy_J_per_K_mol_atoms": {"50 K": 0.8, "100 K": 3.7, "200 K": 10.9, "298 K": 17.4, "600 K": 32.0, "1000 K": 44.0}, "isochoric_heat_capacity_J_per_K_mol_atoms": {"50 K": 2.1, "100 K": 6.9, "200 K": 14.1, "298 K": 18.3, "600 K": 22.8, "1000 K": 24.1}, "isochoric_specific_heat_at_298_K_J_per_g_K": 0.407, "mean_on_site_force_constant_N_per_m": {"Zn": 150, "Sb": 561, "O": 246}, "rms_displacement_along_one_axis_at_298_K_Å": {"Zn": 0.074, "Sb": 0.052, "O": 0.074}, "rms_displacement_along_one_axis_at_0_K_Å": {"Zn": 0.041, "Sb": 0.028, "O": 0.053}, "rms_displacement_by_axis_at_298_K_Å": {"Zn": {"c": 0.06, "perpendicular to c": 0.08}, "Sb": {"c": 0.047, "perpendicular to c": 0.054}, "O": {"c": 0.064, "perpendicular to c": 0.078}}}, "measured": ["Measured: Debye temperature 539 K (tetragonal trirutile, ceramic, calorimetric, heat capacity)."], "ground_state": {"method": "r²SCAN", "program": "dft", "energy_above_hull_meV_per_atom": 0, "magnetic_order": "none"}, "notes_on_the_results": {"notes": ["The optical frequencies at Γ are without the shift of the longitudinal modes, which takes none above the highest.", "The zone's boundary is listed only where a wave doubles the cell. The softest mode there has 58% of its kinetic energy on Sb, 23% on Zn and 19% on O, and moves the atoms mostly perpendicular to c. Zn moves furthest."]}, "run_times": {"this_property": ["r²SCAN single point (18 atoms, 128 k-points): 13 s on 4 vCPUs (AMD EPYC).", "r²SCAN single point, 41 runs: from 11 s (18 atoms, 128 k-points) to 42 s (36 atoms, 64 k-points) on 16 vCPUs (AMD EPYC), summing to 18 min.", "r²SCAN DFPT permittivity and Born charges with their ground state (18 atoms, 64 k-points, further k-points of its own for the field's response): 34 s on 16 vCPUs (AMD EPYC).", "phonopy, phonon spectrum and thermal properties from given force constants (18 atoms): 2 s on 4 vCPUs (AMD EPYC).", "phonopy, phonon density of states from given force constants (18 atoms): 2 s on 4 vCPUs (AMD EPYC).", "phonopy, phonon dispersion from given force constants (18 atoms): 1 s on 4 vCPUs (AMD EPYC).", "Together these used 4.9 vCPU-hours."]}}